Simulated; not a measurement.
{"reaction": "GaF3(NH2Me) → GaF3 + MeNH2", "what": "Loss of NH2Me from trifluoro(methylamine)gallium as a neutral molecule, in the gas", "ligands": {"NH2Me": "methylamine"}, "about": "Each species is calculated as one uncharged molecule in vacuum, in its lowest form found, whatever its form in a real solid, liquid or vapour. Molecules are chosen to fill series, and some have never been made.", "series": ["Loss of NH2Me from MF3(NH2Me) as a neutral molecule, in the gas", "Loss of L from GaF3L as a neutral molecule, in the gas", "Loss of NH2Me from Ga(NH2Me)Z3 as a neutral molecule, in the gas"], "method": {"program": "The DFT code, in Gaussian basis sets, with all electrons and scalar relativity (X2C).", "structures": "Shapes, conformers and spins were searched with the learned potential OrbMol-v2. The lowest few of each spin were then relaxed in PBE0-D3(BJ), which also gave the harmonic vibrations. That used x2c-TZVPPall on C and H, and the energies' basis on other atoms.", "energies": "Single points on those structures, each with a search for lower electronic states, in x2c-TZVPPall (quadruple zeta from K on) with added diffuse functions, and with no counterpoise correction. Open shells are unrestricted, and so is a singlet where that lowers it. Each species has the spin that is lowest in ωB97M-V, which is the main method. ωB97M(2) is a double hybrid.", "CCSD(T)": "On restricted Hartree–Fock orbitals, in x2c-TZVPPall, plus MP2's change on going to x2c-QZVPPall with added diffuse functions. Hf to Hg instead have cc-pwCVTZ-PP and cc-pwCVQZ-PP, with core potentials. The valence is correlated, with any shells just under it, and the rest is frozen. It isn't extrapolated to a complete basis.", "thermal_terms": "An ideal gas at 1 bar, of rigid rotors with PBE0-D3(BJ)'s unscaled harmonic vibrations. The entropy of modes under about 100 cm⁻¹ is damped by Grimme's formula. Only one conformer counts, so entropies and free energies of floppy molecules are rough. All the methods share these terms, and the spin–orbit shift.", "charges_and_bond_orders": "Intrinsic charges and spin populations come from the DFT code's own form of intrinsic atomic orbitals, and bond orders are Wiberg–Mayer indices in similar orbitals.", "spin_orbit_coupling": "Only degenerate radicals' first-order lowering is counted, from their PBE0 orbitals, or for a free atom from the DFT code's built-in PBE atom."}, "check_against_measurements": "On 25 measured binding enthalpies of neutral ligands (mostly CO on transition metals, and amines and ethers on group 13), ωB97M-V is off by a mean of 13 kJ/mol (12%), and misses the marks that were set beforehand. Its changes between like molecules are 52% off, and 23 of the 27 clear ones have the right sign. The other methods' mean errors are PBE0-D3(BJ) 14% (a miss), r²SCAN-D4 17% (a miss), ωB97M(2) 27% (a miss), CCSD(T) 9.9% on 18. CCSD(T)'s leaves out 2 cases with a free Cu atom or opposed spins, withheld by a rule made after this check showed that such values can be far off.", "check_of_the_search": "Of 139 random reactions that were searched again, with 2.5 times the effort and other random starts, 0 of 263 species and 2 of 32 saddles came out over 4 kJ/mol lower. The largest fall in a barrier was 41 kJ/mol (13%). The reaction enthalpies moved by a mean of 0.1 kJ/mol (0.04%). That leaves out 1 whose repeat hadn't ended.", "products_less_reactants": {"enthalpy_at_298_K_kJ_per_mol": {"ωB97M-V": 166.2, "PBE0-D3(BJ)": 165.3, "r²SCAN-D4": 170.6, "ωB97M(2)": 168.3, "CCSD(T)": 171.8}, "agreement": "The 5 values agree on its sign. They span 6 kJ/mol, or 4% of ωB97M-V's.", "its_parts_kJ_per_mol": {"ωB97M-V electronic energy": 175.7, "spin–orbit shift": 0.0, "PBE0-D3(BJ) zero-point energy": -10.6, "heating to 298 K": 1.1}, "PBE0-D3(BJ)_entropy_at_298_K_J_per_mol_K": 147, "ωB97M-V_Gibbs_energy_at_1_bar_kJ_per_mol": {"298 K": 122, "500 K": 91, "700 K": 61}, "D3(BJ)_dispersion's_part_of_PBE0's_value_kJ_per_mol": 8.2}, "the_broken_bond_in_PBE0-D3(BJ)": {"ligand": "NH2Me", "distances_Å": {"Ga–N": 2.031}, "bond_order": 0.45, "relaxed_force_constant_N_per_m": 146, "ligand's_intrinsic_charge_e": 0.3, "ligand's_Bader_charge_e": 0.18, "electronic_energy_to_part_the_unrelaxed_fragments_kJ_per_mol": 205, "their_relaxation_afterwards_kJ_per_mol": {"the rest": -28, "the ligand": -2}}, "ceilings_on_the_rate": {"method": "A rough ceiling, as no path was searched: the equilibrium constant, times the rate at which the two products would rejoin if every collision of hard spheres 5 Å across did so, and at most kT/h. A barrier to rejoining, a change of spin or the need to line up makes the real rate lower, perhaps by powers of ten. It's the forward rate alone, in the high-pressure limit, so a small molecule at a reactor's pressure can be far slower, and a surface far faster. The rates aren't checked against measurements, and an error of 10 kJ/mol changes one 8-fold at 300 °C. The methods share their entropies, whose error can be tenfold too, and isn't in the spread.", "200 °C": {"log10_of_the_rate_per_s": {"ωB97M-V": -0.6, "PBE0-D3(BJ)": -0.5, "r²SCAN-D4": -1.1, "ωB97M(2)": -0.9, "CCSD(T)": -1.3}, "spread_across_methods_in_powers_of_ten": 0.7, "in_ωB97M-V": {"set_by": "the products' parting", "ΔH_kJ_per_mol": 164, "log10_of_the_prefactor_of_exp(−ΔH/RT)_per_s": 17.5}}, "300 °C": {"log10_of_the_rate_per_s": {"ωB97M-V": 2.6, "PBE0-D3(BJ)": 2.6, "r²SCAN-D4": 2.2, "ωB97M(2)": 2.4, "CCSD(T)": 2.0}, "spread_across_methods_in_powers_of_ten": 0.6, "in_ωB97M-V": {"set_by": "the products' parting", "ΔH_kJ_per_mol": 163, "log10_of_the_prefactor_of_exp(−ΔH/RT)_per_s": 17.4}}, "400 °C": {"log10_of_the_rate_per_s": {"ωB97M-V": 4.8, "PBE0-D3(BJ)": 4.9, "r²SCAN-D4": 4.4, "ωB97M(2)": 4.6, "CCSD(T)": 4.4}, "spread_across_methods_in_powers_of_ten": 0.5, "in_ωB97M-V": {"set_by": "the products' parting", "ΔH_kJ_per_mol": 162, "log10_of_the_prefactor_of_exp(−ΔH/RT)_per_s": 17.3}}}, "species": [{"species": "GaF3(NH2Me)", "name": "trifluoro(methylamine)gallium", "formula": "CH5F3GaN", "spin": "singlet", "starts_relaxed": {"by the learned potential": 32, "by DFT, until clearly higher": 3}, "in_PBE0-D3(BJ)": {"bonds_to_the_centre": [{"ligand": "F", "count": 3, "distances_Å": {"Ga–F": 1.751}, "bond_order": 0.65, "relaxed_force_constant_N_per_m": 386, "ligand's_intrinsic_charge_e": -0.59}, {"ligand": "NH2Me", "count": 1, "distances_Å": {"Ga–N": 2.031}, "bond_order": 0.45, "relaxed_force_constant_N_per_m": 146, "ligand's_intrinsic_charge_e": 0.3}], "angles_degrees": {"F–Ga–F": [116, 117], "F–Ga–N": [100, 102]}, "centre's_charge_e": {"intrinsic": 1.46, "Bader": 2.05}, "dipole_moment_D": 6.72, "highest_filled_level_eV": -10.06, "orbital_gap_eV": 8.98, "zero_point_energy_kJ_per_mol": 195.7, "entropy_at_298_K_J_per_mol_K": 386, "strongest_harmonic_infrared_bands_[cm⁻¹,km/mol]": [[210, 68], [693, 254], [1064, 103], [1259, 44], [3584, 42]], "atoms_Å": "Ga 0.000 0.000 0.000; F -0.291 -1.478 0.893; F -0.678 0.069 -1.613; F 0.004 1.488 0.919; C 2.238 -1.432 -1.233; N 1.971 -0.218 -0.438; H 3.299 -1.536 -1.462; H 1.666 -1.373 -2.157; H 1.896 -2.297 -0.669; H 2.489 -0.240 0.435; H 2.279 0.612 -0.935"}}, {"species": "GaF3", "name": "gallium trifluoride", "formula": "F3Ga", "spin": "singlet", "starts_relaxed": {"by the learned potential": 16, "by DFT, until clearly higher": 3}, "in_PBE0-D3(BJ)": {"bonds_to_the_centre": [{"ligand": "F", "count": 3, "distances_Å": {"Ga–F": 1.715}, "bond_order": 0.74, "relaxed_force_constant_N_per_m": 473, "ligand's_intrinsic_charge_e": -0.54}], "angles_degrees": {"F–Ga–F": [120]}, "centre's_charge_e": {"intrinsic": 1.61, "Bader": 2.08}, "dipole_moment_D": 0.01, "highest_filled_level_eV": -11.87, "orbital_gap_eV": 9.35, "zero_point_energy_kJ_per_mol": 16.5, "entropy_at_298_K_J_per_mol_K": 292, "strongest_harmonic_infrared_bands_[cm⁻¹,km/mol]": [[185, 59], [200, 58], [757, 224]], "atoms_Å": "Ga 0.000 0.000 0.000; F 0.340 1.024 -1.333; F 1.216 -0.320 1.166; F -1.557 -0.701 0.165"}}, {"species": "MeNH2", "name": "methylamine", "formula": "CH5N", "smiles": "CN", "spin": "singlet"}], "run_times": ["search over shapes, conformers and spins, with the learned potential OrbMol-v2, 3 runs (4 to 11 atoms): 12 to 38 s each on 4 vCPUs (AMD EPYC, Intel Xeon).", "PBE0-D3(BJ) relaxations and vibrations, in the DFT code, 3 runs (4 to 11 atoms): 18 to 282 s each on 4 vCPUs (AMD EPYC).", "single points in four functionals, with PBE0's charges and bond orders, in the DFT code, 3 runs (4 to 11 atoms): 11 to 92 s each on 4 vCPUs (AMD EPYC).", "CCSD(T) in a triple-zeta basis, and MP2 in a quadruple-zeta one, in the DFT code (11 atoms): 70 s on 16 vCPUs (AMD EPYC).", "CCSD(T) in a triple-zeta basis, and MP2 in a quadruple-zeta one, in the DFT code (4 atoms): 7 s on 8 vCPUs (AMD EPYC).", "CCSD(T) in a triple-zeta basis, and MP2 in a quadruple-zeta one, in the DFT code (7 atoms): 5 s on 4 vCPUs (AMD EPYC).", "PBE0-D3(BJ) single points of the two unrelaxed fragments, in the DFT code (4 atoms): 7 s on 4 vCPUs (AMD EPYC)."]}